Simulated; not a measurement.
{"formula": "BaSr3Sb2O", "space_group": "I4mm", "property": "effective masses", "method": {"name": "r²SCAN+rVV10 without spin–orbit coupling or phonons, as the bare bands' conductivity masses, averaged over each edge's carriers at 300 K", "program": "The DFT code and BoltzTraP2 26.3.1", "known_error": "In our tests against HSE06 with spin–orbit coupling, r²SCAN's mean masses were 8% off for the electrons of 12 semiconductors and 13% off for the holes of nine, which were mostly too light."}, "notes": ["A carrier's mass is the harmonic mean over directions.", "The distance to the next band is the least at one k-point, among the states within 0.1 eV of the edge.", "Spin–orbit coupling on its heavy atoms can change the masses markedly.", "Coordinates of k are in the reciprocal axes of the conventional cell.", "The remaining notes are on the crystal's structure and ground state.", "Without spin–orbit coupling, a narrow gap in r²SCAN+rVV10 of a compound of Sb, Te, Hg or Tl can be too wide as well as too narrow.", "With spin–orbit coupling a gap in r²SCAN+rVV10 is usually too narrow, so it needn't be nearer the real one than the gap without."], "values": {"electron_mass_mₑ": 0.25, "electron_masses_by_direction_mₑ": {"in the ab plane": 0.18, "along c": 0.99}, "electron_density_of_states_mass_mₑ": 0.3, "effective_density_of_conduction_states_at_300_K_per_cm3": 4.2e+18, "conduction_bottom_at": "zone-boundary point k = (0, 0, 1)", "distance_to_the_next_conduction_band_eV": 0.74, "hole_mass_mₑ": 0.37, "hole_masses_by_direction_mₑ": {"in the ab plane": 0.25, "along c": 9.7}, "hole_density_of_states_mass_mₑ": 1.3, "effective_density_of_valence_states_at_300_K_per_cm3": 3.6e+19, "valence_top_at": "zone-boundary point k = (0, 0, 1)", "distance_to_the_next_valence_band_eV": 0.0}, "structure": {"cell": {"a": 5, "c": 17.686}, "sites": [["Ba", "2a", 0, 0, 0], ["Sr", "2a", 0, 0, 0.3366], ["Sr", "4b", 0, 0.5, 0.1767], ["Sb", "2a", 0, 0, 0.5397], ["Sb", "2a", 0, 0, 0.8085], ["O", "2a", 0, 0, 0.1905]], "relaxed_in": "r²SCAN+rVV10", "starting_structure": "a calculated one, made by putting other elements into a structure from the Materials Project or the Crystallography Open Database and relaxing it with the learned potential PET-OMat"}, "ground_state": {"method": "r²SCAN+rVV10", "program": "dft", "energy_above_hull_meV_per_atom": 0, "magnetic_order": "none"}, "notes_on_the_results": {"notes": ["Two bands meet at the valence top."]}, "run_times": {"this_property": ["r²SCAN+rVV10 single point with band energies, 3 runs (7 atoms, 75 k-points): from 10 s (bands at 1 k-point) to 14 s (bands at 58 k-points) on 4 vCPUs (AMD EPYC), summing to 35 s.", "r²SCAN+rVV10 single point with band energies, 4 runs (7 atoms, 75 k-points): from 10 s to 11 s (both of those: bands at 320 k-points) on 16 vCPUs (AMD EPYC), summing to 43 s.", "BoltzTraP2, band interpolation and Boltzmann transport (7 atoms, 4 bands, 419 irreducible k-points): 11 s on 4 vCPUs (AMD EPYC).", "Together these used 15 vCPU-minutes."]}}